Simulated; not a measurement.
{"formula": "C8H18BrLiN2O4", "space_group": "Fdd2", "property": "refractive index and optical absorption", "method": {"name": "r²SCAN+rVV10 by independent particles, moved to HSE06's gap, without excitons, local fields, phonons or spin–orbit coupling", "program": "dft", "known_error": "In our tests on 54 crystals with direct gaps over 1.2 eV, it missed the refractive index measured below the gap by 3% on average, while Abbe numbers were about a quarter too high, and absorption near the edge was often only half the measured."}, "notes": ["The remaining notes are on the crystal's structure and ground state.", "The gap in r²SCAN+rVV10 is typically 20 to 30% too narrow, by our tests."], "caution": "Some of these results are doubtful; see the notes after them.", "structure": {"cell": {"a": 14.186, "b": 14.751, "c": 12.225}, "sites": [["Li", "8a", 0, 0, 0.001], ["C", "16b", 0.0208, 0.1995, 0.3859], ["C", "16b", 0.0753, 0.2493, 0.041], ["C", "16b", 0.0966, 0.2369, 0.5613], ["C", "16b", 0.1008, 0.1645, 0.1046], ["O", "16b", 0.0555, 0.0931, 0.0894], ["O", "16b", 0.079, 0.4229, 0.417], ["N", "16b", 0.0176, 0.2577, 0.4853], ["H", "16b", 0.0099, 0.1295, 0.4112], ["H", "16b", 0.0296, 0.325, 0.4603], ["H", "16b", 0.0355, 0.2785, 0.8312], ["H", "16b", 0.0752, 0.3097, 0.0925], ["H", "16b", 0.0892, 0.2081, 0.3475], ["H", "16b", 0.0902, 0.1665, 0.5871], ["H", "16b", 0.0922, 0.2822, 0.6313], ["H", "16b", 0.0877, 0.4985, 0.7674], ["H", "16b", 0.12, 0.0079, 0.7284], ["Br", "8a", 0, 0, 0.5676]], "relaxed_in": "r²SCAN+rVV10", "starting_structure": "a measured one from the Crystallography Open Database"}, "values": {"refractive_index_at_long_wavelengths": 1.57, "electronic_permittivity": 2.47, "refractive_index_at_589_nm": 1.59, "refractive_index_at_589_nm_by_polarisation": {"along a": 1.6, "along b": 1.6, "along c": 1.57}, "birefringence_at_long_wavelengths": 0.028, "birefringence_at_589_nm": 0.029, "abbe_number": 50, "onset_of_direct_absorption_at_1_per_μm_eV": 5.93, "onset_above_band_gap_eV": 0.05, "onset_of_direct_absorption_at_10_per_μm_eV": 6.21, "direct_absorption_at_589_nm_per_μm": 0, "efficiency_of_an_ideal_solar_cell_0.5_μm_thick_by_direct_absorption_percent": 0.0}, "ground_state": {"method": "r²SCAN+rVV10", "program": "dft", "energy_above_hull_meV_per_atom": 120, "magnetic_order": "none"}, "notes_on_the_results": {"notes": ["Every transition is moved up by 0.95 eV, which makes the least direct gap 5.88 eV, as in HSE06. That is also its band gap.", "The transition across r²SCAN+rVV10's least direct gap, at Γ, is forbidden or nearly so: its Kane energy 2|p|²/m is under 0.01 eV. The first transition at that point whose mean Kane energy is 1 eV or more lies 0.38 eV higher.", "The polarisations' onsets lie close together: their spread, from where one reaches 1 per μm to where all do, is 0.04 eV.", "Up to 13 eV, the mean ε₂, smoothed, has 5 peaks, of which the lowest in energy and the most prominent are 0.84 at 6.3 eV, 2.6 at 7.8 eV, 1.3 at 8.8 eV and 2.2 at 10.0 eV.", "Spin–orbit coupling, which is left out, narrows the least direct gap by 0.14 eV, and may move the onsets by as much.", "The onsets share the error of HSE06's gap. In our tests on crystals other than halides to which it gave 4 to 6 eV, HSE06 missed 14 measured band gaps by 0.4 eV on average, nearly always too narrow, and 28 edges of absorption by as much, either way."]}, "run_times": {"this_property": ["HSE06 single point with band energies (68 atoms, 2×2×2 k-mesh, bands at 1 k-point): 36 s on 16 vCPUs (AMD EPYC).", "r²SCAN+rVV10 single point with independent-particle optics, 2 runs (68 atoms, 3×3×3 k-mesh): 36 s (1 k-point for the optics, 108 empty bands) and 5.1 min (159 empty bands) on 16 vCPUs (AMD EPYC).", "Together these used 1.7 vCPU-hours."]}}